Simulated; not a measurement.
{"series": "A molecule breaks one of a surface atom's bonds (the etchant: HF; the proton's relay: none; the surface: Si(110), with one H on each top Si atom; the site: 1; the atom's end groups at first: (OH); the kind of bond: one to the solid; the earlier steps' gas: H₂O)", "what_changes": "the number of earlier steps on that atom, and where an atom has unlike bonds the one that breaks", "about": "These values are gathered from the members' own records, and the series may have further members that aren't given here. A pair of members is compared in the methods that have both. The methods disagree on it if two put it in opposite orders, each by more than any stated margin, and it's otherwise too close to tell if one is within that margin. Signs are counted likewise. A percentage is null where the mean size is within the margin. Agreement between methods doesn't show that they're right.", "quantities": [{"quantity": "the barrier from the lowest earlier minimum on the surface to the saddle, in eV"}, {"quantity": "the largest rise on the whole way from the reactants to the products, any desorption included, in eV"}, {"quantity": "the saddle's energy from the gas, in eV"}, {"quantity": "the adsorption energy, in eV", "methods_and_checks": [{"for": ["0, (*Si)(*SiH)₂Si(OH), bond to *Si (a back bond)", "0, (*Si)(*SiH)₂Si(OH), bond to *SiH (a chain bond)", "1, (*Si)(*SiH)Si(OH)₂, bond to *SiH (a chain bond)", "2, (*Si)Si(OH)₃, bond to *Si (a back bond)"], "about": "Plane-wave PAW DFT on slabs in VASP 6.6.1, with no zero-point terms. A learned potential proposed the structures, r²SCAN+rVV10 converged them, and any other method is a single point on those. Where 17 saddles from the same search were set against experiments, mostly for small molecules on silicon and metals, r²SCAN+rVV10's energy from the gas was off by 0.38 eV on average (70% of their mean size), and too low in 16. Against seven measured activation energies of eliminations from silanes, halodisilanes and germanes in the gas, r²SCAN+rVV10 with zero-point terms was off by 0.18 eV on average (8%), and missed our mark on the changes between like reactions (0.28 eV off, or about 100% of their mean size). On those molecules ωB97M-V (7%) and CCSD(T) (5%) met our marks. The highest step of one atom's removal didn't predict the measured activation energies of eight whole etches of Si and SiO₂, and missed our mark. Three of those, all by halogens or their atoms, had a stage for which no path to a stable product was found, and the other five were off by 0.8 eV on average (about 80%). These checks, and any counts of repeated searches, are from calculations in our DFT code, another code. The quickest 26 of 28 steps that were searched afresh in both codes had the same sort of outcome, though in one a search found only a part of the path. Their r²SCAN+rVV10 barriers and other energies differed by a mean 0.018 eV (under 2%), and by at most 0.05 eV but for two reaction energies (0.13 and 0.28 eV), whose searches probably found different products. The other 2 weren't compared. RPBE has no dispersion term, so can put a state that dispersion binds, as it does a large adsorbed molecule, far too high. The methods' agreement is therefore also counted without it. A value “on a cluster” is a hybrid's on the slab, corrected to the named method on a cluster that is cut from it, and so isn't independent of that hybrid's."}, {"for": ["1, (*Si)(*SiH)Si(OH)₂, bond to *Si (a back bond)"], "about": "Plane-wave PAW DFT on slabs in VASP 6.6.1, with no zero-point terms. A learned potential proposed the structures, r²SCAN+rVV10 converged them, and any other method is a single point on those. Where 17 saddles from the same search were set against experiments, mostly for small molecules on silicon and metals, r²SCAN+rVV10's energy from the gas was off by 0.38 eV on average (70% of their mean size), and too low in 16. Against seven measured activation energies of eliminations from silanes, halodisilanes and germanes in the gas, r²SCAN+rVV10 with zero-point terms was off by 0.18 eV on average (8%), and missed our mark on the changes between like reactions (0.28 eV off, or about 100% of their mean size). On those molecules ωB97M-V (7%) and CCSD(T) (5%) met our marks. The highest step of one atom's removal didn't predict the measured activation energies of eight whole etches of Si and SiO₂, and missed our mark. Three of those, all by halogens or their atoms, had a stage for which no path to a stable product was found, and the other five were off by 0.8 eV on average (about 80%). These checks, and any counts of repeated searches, are from calculations in our DFT code, another code. The quickest 26 of 28 steps that were searched afresh in both codes had the same sort of outcome, though in one a search found only a part of the path. Their r²SCAN+rVV10 barriers and other energies differed by a mean 0.018 eV (under 2%), and by at most 0.05 eV but for two reaction energies (0.13 and 0.28 eV), whose searches probably found different products. The other 2 weren't compared. RPBE has no dispersion term, so can put a state that dispersion binds, as it does a large adsorbed molecule, far too high. The methods' agreement is therefore also counted without it."}], "agreement": {"margin": 0.03, "all methods but CCSD(T) on a cluster and RPBE and ωB97M-V on a cluster": {"on_each_pair's_order": {"agree": 8, "disagree": 0, "too_close_to_tell": 2}}, "all methods": {"on_each_pair's_order": {"agree": 5, "disagree": 0, "too_close_to_tell": 5}}, "HSE06-D3(BJ) against r²SCAN+rVV10": {"on_each_pair's_order": {"agree": 8, "disagree": 0, "too_close_to_tell": 2}, "mean_difference": 0.034, "mean_absolute_difference_as_percent_of_the_mean_size": 6.7}, "rev-vdW-DF2 against r²SCAN+rVV10": {"on_each_pair's_order": {"agree": 8, "disagree": 0, "too_close_to_tell": 2}, "mean_difference": 0.028, "mean_absolute_difference_as_percent_of_the_mean_size": 5.5}, "RPBE against r²SCAN+rVV10": {"on_each_pair's_order": {"agree": 6, "disagree": 0, "too_close_to_tell": 4}, "mean_difference": 0.262, "mean_absolute_difference_as_percent_of_the_mean_size": 51.4}, "CCSD(T) on a cluster against r²SCAN+rVV10": {"on_each_pair's_order": {"agree": 3, "disagree": 0, "too_close_to_tell": 3}, "mean_difference": 0.08, "mean_absolute_difference_as_percent_of_the_mean_size": 16.2}, "ωB97M-V on a cluster against r²SCAN+rVV10": {"on_each_pair's_order": {"agree": 4, "disagree": 0, "too_close_to_tell": 2}, "mean_difference": 0.05, "mean_absolute_difference_as_percent_of_the_mean_size": 10.1}}}, {"quantity": "the reaction energy, in eV", "methods_and_checks": [{"for": ["0, (*Si)(*SiH)₂Si(OH), bond to *Si (a back bond)", "0, (*Si)(*SiH)₂Si(OH), bond to *SiH (a chain bond)", "1, (*Si)(*SiH)Si(OH)₂, bond to *SiH (a chain bond)", "2, (*Si)Si(OH)₃, bond to *Si (a back bond)"], "about": "Plane-wave PAW DFT on slabs in VASP 6.6.1, with no zero-point terms. A learned potential proposed the structures, r²SCAN+rVV10 converged them, and any other method is a single point on those. Where 17 saddles from the same search were set against experiments, mostly for small molecules on silicon and metals, r²SCAN+rVV10's energy from the gas was off by 0.38 eV on average (70% of their mean size), and too low in 16. Against seven measured activation energies of eliminations from silanes, halodisilanes and germanes in the gas, r²SCAN+rVV10 with zero-point terms was off by 0.18 eV on average (8%), and missed our mark on the changes between like reactions (0.28 eV off, or about 100% of their mean size). On those molecules ωB97M-V (7%) and CCSD(T) (5%) met our marks. The highest step of one atom's removal didn't predict the measured activation energies of eight whole etches of Si and SiO₂, and missed our mark. Three of those, all by halogens or their atoms, had a stage for which no path to a stable product was found, and the other five were off by 0.8 eV on average (about 80%). These checks, and any counts of repeated searches, are from calculations in our DFT code, another code. The quickest 26 of 28 steps that were searched afresh in both codes had the same sort of outcome, though in one a search found only a part of the path. Their r²SCAN+rVV10 barriers and other energies differed by a mean 0.018 eV (under 2%), and by at most 0.05 eV but for two reaction energies (0.13 and 0.28 eV), whose searches probably found different products. The other 2 weren't compared. RPBE has no dispersion term, so can put a state that dispersion binds, as it does a large adsorbed molecule, far too high. The methods' agreement is therefore also counted without it. A value “on a cluster” is a hybrid's on the slab, corrected to the named method on a cluster that is cut from it, and so isn't independent of that hybrid's."}, {"for": ["1, (*Si)(*SiH)Si(OH)₂, bond to *Si (a back bond)"], "about": "Plane-wave PAW DFT on slabs in VASP 6.6.1, with no zero-point terms. A learned potential proposed the structures, r²SCAN+rVV10 converged them, and any other method is a single point on those. Where 17 saddles from the same search were set against experiments, mostly for small molecules on silicon and metals, r²SCAN+rVV10's energy from the gas was off by 0.38 eV on average (70% of their mean size), and too low in 16. Against seven measured activation energies of eliminations from silanes, halodisilanes and germanes in the gas, r²SCAN+rVV10 with zero-point terms was off by 0.18 eV on average (8%), and missed our mark on the changes between like reactions (0.28 eV off, or about 100% of their mean size). On those molecules ωB97M-V (7%) and CCSD(T) (5%) met our marks. The highest step of one atom's removal didn't predict the measured activation energies of eight whole etches of Si and SiO₂, and missed our mark. Three of those, all by halogens or their atoms, had a stage for which no path to a stable product was found, and the other five were off by 0.8 eV on average (about 80%). These checks, and any counts of repeated searches, are from calculations in our DFT code, another code. The quickest 26 of 28 steps that were searched afresh in both codes had the same sort of outcome, though in one a search found only a part of the path. Their r²SCAN+rVV10 barriers and other energies differed by a mean 0.018 eV (under 2%), and by at most 0.05 eV but for two reaction energies (0.13 and 0.28 eV), whose searches probably found different products. The other 2 weren't compared. RPBE has no dispersion term, so can put a state that dispersion binds, as it does a large adsorbed molecule, far too high. The methods' agreement is therefore also counted without it."}], "agreement": {"margin": 0.03, "all methods but CCSD(T) on a cluster and RPBE and ωB97M-V on a cluster": {"on_each_pair's_order": {"agree": 9, "disagree": 0, "too_close_to_tell": 1}}, "all methods": {"on_each_pair's_order": {"agree": 9, "disagree": 0, "too_close_to_tell": 1}}, "HSE06-D3(BJ) against r²SCAN+rVV10": {"on_each_pair's_order": {"agree": 9, "disagree": 0, "too_close_to_tell": 1}, "mean_difference": 0.232, "mean_absolute_difference_as_percent_of_the_mean_size": 15.9}, "rev-vdW-DF2 against r²SCAN+rVV10": {"on_each_pair's_order": {"agree": 10, "disagree": 0}, "mean_difference": 0.16, "mean_absolute_difference_as_percent_of_the_mean_size": 11.0}, "RPBE against r²SCAN+rVV10": {"on_each_pair's_order": {"agree": 10, "disagree": 0}, "mean_difference": 0.188, "mean_absolute_difference_as_percent_of_the_mean_size": 37.0}, "CCSD(T) on a cluster against r²SCAN+rVV10": {"on_each_pair's_order": {"agree": 1, "disagree": 0}, "mean_difference": 0.055, "mean_absolute_difference_as_percent_of_the_mean_size": 2.8}, "ωB97M-V on a cluster against r²SCAN+rVV10": {"on_each_pair's_order": {"agree": 1, "disagree": 0}, "mean_difference": 0.015, "mean_absolute_difference_as_percent_of_the_mean_size": 1.3}}}]}